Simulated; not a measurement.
{"formula": "YFe2Ge2", "space_group": "I4/mmm", "property": "surface energy and work function", "of": {"face": "(1 0 1)", "terminations": ["Y, with Fe at 0.92 Å beneath it as cut", "Fe, with Ge at 0.50 Å beneath it as cut"]}, "method": {"name": "r²SCAN on a slab", "program": "dft", "known_error": "In our r²SCAN tests on four faces of Fe and Ni, work functions were 0.25 to 1.0 eV too low, and Fe's mean surface energy matched measurement; other magnets' are untested."}, "notes": ["The slab was started in the crystal's magnetic order, and no other was tried at the face.", "The surface stress is rough: in our test on one face of a metal, it went from 0.8 to 1.9 N/m with the mesh and the thickness.", "The moments are sizes, for each element's outermost atoms, however deep those lie. Each is within a sphere whose radius is about 0.4 of its atom's shortest bond, so a change in that bond at the face changes the value by that alone.", "The cut breaks 17.7 Y–Fe (3.35 Å), 17.7 Y–Ge (3.04 Å), 8.8 Fe–Fe (2.77 Å) and 8.8 Fe–Ge (2.45 Å) bonds per nm², for the two new faces together.", "The slab's two sides differ, so its energy and stress are their means, and any pair of numbers is in the order of the terminations.", "The slab is bare and stoichiometric. A learned potential (PET-OMat) chose its cut and starting positions, from which r²SCAN relaxed it, with its middle held. A reconstruction may have been missed, and no other thickness was tried.", "The remaining notes are on the crystal's structure and ground state.", "r²SCAN can give a metal moments that are too large, or that the real one lacks, and can choose the wrong order."], "structure": {"cell": {"a": 3.919, "c": 10.878}, "sites": [["Y", "2a", 0, 0, 0], ["Fe", "4d", 0, 0.5, 0.25], ["Ge", "4e", 0, 0, 0.3857]], "relaxed_in": "r²SCAN", "starting_structure": "a calculated one from the Materials Project", "slab": {"atoms": 15, "thickness_A": 11.1, "surface_cell": {"a": 3.92, "b": 6.1, "gamma": 108.7}}}, "values": {"mean_surface_energy_J_per_m2": 1.65, "work_function_eV": [2.64, 4.45], "mean_tensile_surface_stress_averaged_over_directions_N_per_m": -0.2, "outer_atoms_move_out_from_slab_middle_A": [{"Y": -0.24}, {"Fe": -0.47}], "moment_within_spheres_of_topmost_atoms_μB": [{"Fe": 2.66}, {"Fe": 2.68}], "their_moment_within_spheres_in_the_crystal_μB": [{"Fe": 2.77}, {"Fe": 2.77}]}, "ground_state": {"method": "r²SCAN", "program": "dft", "energy_above_hull_meV_per_atom": 0, "magnetic_order": "ferromagnetic"}, "notes_on_the_results": {"notes": ["Another cut of this face gives 1.66 J/m²."]}, "run_times": {"this_property": ["The learned potential PET-OMat, first guess at the structure, which DFT may not use (5 atoms): 9 s on 4 vCPUs (AMD EPYC).", "The learned potential PET-OMat, screening and relaxations of candidate slabs, 3 runs (at most 96 atoms): from 27 s (1 face) to 2.2 min (12 faces) on 16 vCPUs (AMD EPYC), summing to 3.2 min.", "r²SCAN relaxation in a fixed cell, 5 runs (spin-polarised, cell with vacuum): from 38 s (15 atoms, 100 k-points, 5 steps) to 2.7 min (25 atoms, 50 k-points, 6 steps) on 16 vCPUs (AMD EPYC), summing to 8.3 min.", "r²SCAN single point, 8 runs (spin-polarised): from 31 s (5 atoms, 3,528 k-points) to 2.2 min (25 atoms, 98 k-points, cell with vacuum) on 16 vCPUs (AMD EPYC), summing to 10 min.", "r²SCAN single point, 2 runs (5 atoms, spin-polarised): 63 s (2,352 k-points) and 2.5 min (2,450 k-points) on 4 vCPUs (AMD EPYC).", "Together these used 6.1 vCPU-hours.", "These runs were for 5 cuts of its faces together."]}}